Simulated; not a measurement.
{"material": "amorphous As₄₅Se₅₅", "family": "infrared chalcogenide glasses", "design": {"base": "As", "second": "Se", "second_percent": 55, "third": null, "third_percent": 0, "fourth": null, "fourth_percent": 0}, "nominal_atomic_percent": {"As": 45.0, "Se": 55.0}, "method": "One cell of this glass, which learned potentials quenched from the melt and DFT then relaxed. One cell's values scatter about the glass's. The melts were cooled under a load, which was chosen to bring six trial glasses near their measured densities. So fast a quench leaves more disorder than a real glass has, and the composition may really crystallise or unmix. VASP then calculated the cells in r²SCAN+rVV10 at one k-point, without spin. A cell counts as relaxed if no force is over 0.15 eV/Å. A learned potential proposes how the ions follow a strain or a field, and directions in which it slides are pinned. That can leave one cell's modulus a fifth too high. The moduli are Voigt's averages, an upper bound. Neighbours are counted within 0.4 Å of the sum of their covalent radii but not across four-membered rings, and their means are over the atoms. The mean bond length averages each kind of bond's median. The formation energy is from the elements' crystals and molecules, whose runs had their own cutoff and k-meshes, with no correction. The electrons' responses are plain r²SCAN's. The spectrum is of independent electrons on a finer mesh, with the empty bands raised by HSE06's shift. Tauc's line is fitted where α is 100,000 to 400,000 per cm. The index is at 1550 nm, from that spectrum alone. The index leaves out the defects' absorption, below the Tauc gap or under 0.25 eV in r²SCAN. A nearly gapless cell's index can be a fifth from the others'.", "check_against_measurements": {"summary": "Against measurements on chalcogenide films and glasses, this method's mean error, and its root-mean-square error in a change, were: density 3% low and 4% (32 cases, and 1 with no value); Young's modulus 14% low and 20% (32 cases); index 7% high and 11% (18 cases); dielectric constant κ 4% high and 24% (8 cases, and 2 with no value); Tauc gap 22% low and 29% (27 cases). Over amorphous materials of all sorts, they were 1% high and 2% for 50 bond lengths, and 1% high and 13% for 53 coordination numbers. Between like materials the Tauc gap did no better than predicting no change. There were too few cases to judge dielectric constant κ. No formation energy or thermal conductivity was compared.", "properties": {"density": {"bar": "met", "least_change_taken_as_resolved": "10%"}, "Young's modulus": {"bar": "missed, with an error in a change of 20%, against a bar of 13% and 44% for predicting no change", "least_change_taken_as_resolved": "22%"}, "refractive index": {"bar": "missed, with an error in a change of 11%, against a bar of 3.5% and 22% for predicting no change", "least_change_taken_as_resolved": "13%"}, "mean bond length": {"bar": "missed, with an error in a change of 2.7% among films, against a bar of 2% and 22% for predicting no change", "least_change_taken_as_resolved": "4%"}, "mean coordination number": {"bar": "missed, with an error in a change of 13% (15% among films), against a bar of 10% and 69% for predicting no change", "least_change_taken_as_resolved": "17%"}}, "failed": {"Tauc gap, between like materials": "an error in a change of 29%, against a bar of 9% and 24% for predicting no change"}}, "atoms_in_the_cell": {"As": 46, "Se": 56}, "density_g_per_cm3": 4.507, "youngs_modulus_gpa": 15.698, "mean_coordination": 2.451, "mean_bond_length_angstrom": 2.44, "formation_energy_ev_per_atom": -0.021, "bulk_modulus_gpa": 14.095, "shear_modulus_gpa": 5.972, "failures": [], "structure_from_the_learned_potential": {"cubic_cell_side_angstrom": 14.26, "positions_angstrom": {"As": [[6.669, 8.822, 9.671], [13.213, 10.532, 8.186], [13.432, 0.267, 12.273], [8.559, 10.645, 0.821], [0.828, 7.18, 3.028], [5.571, 0.51, 4.54], [7.543, 5.437, 5.873], [7.488, 0.812, 6.245], [10.394, 3.753, 9.524], [2.044, 13.78, 4.459], [8.904, 12.862, 14.022], [5.652, 2.922, 3.76], [8.77, 7.82, 8.706], [10.978, 11.357, 4.024], [13.214, 0.327, 5.716], [12.95, 6.085, 11.328], [9.09, 4.022, 12.31], [2.502, 1.409, 13.498], [3.599, 5.984, 4.335], [12.2, 2.013, 13.694], [1.806, 2.934, 6.018], [11.367, 4.967, 13.04], [3.219, 7.451, 12.18], [9.827, 13.639, 3.953], [8.54, 2.288, 1.144], [7.949, 9.115, 11.763], [1.227, 1.598, 8.069], [1.274, 3.875, 9.109], [12.078, 4.629, 7.898], [6.211, 10.986, 6.743], [1.483, 9.077, 9.338], [6.071, 0.525, 12.916], [11.574, 13.141, 9.527], [4.224, 9.495, 11.305], [4.433, 2.18, 10.467], [12.269, 5.751, 4.288], [6.742, 7.576, 3.113], [1.895, 7.43, 0.826], [9.823, 6.161, 2.052], [13.862, 0.345, 1.681], [7.851, 1.045, 9.96], [6.085, 7.437, 5.482], [13.078, 8.371, 14.225], [6.47, 7.929, 13.393], [4.556, 13.376, 2.431], [0.226, 10.192, 4.953]], "Se": [[2.165, 10.659, 11.029], [11.232, 7.701, 3.341], [1.762, 4.943, 3.138], [14.165, 2.581, 0.856], [3.962, 13.668, 13.188], [3.515, 8.444, 8.184], [8.652, 13.007, 5.956], [11.165, 1.186, 4.807], [11.523, 0.384, 1.088], [2.597, 8.17, 4.352], [3.233, 11.814, 3.682], [1.082, 5.046, 6.984], [12.81, 8.491, 11.841], [10.775, 11.82, 12.785], [7.639, 5.702, 8.269], [5.366, 6.354, 11.896], [3.751, 0.231, 6.05], [2.815, 0.789, 2.548], [5.032, 6.109, 2.332], [12.052, 6.709, 9.175], [3.962, 10.237, 6.679], [11.291, 4.324, 2.525], [10.429, 6.971, 14.096], [13.706, 12.184, 10.029], [9.132, 7.179, 11.049], [7.114, 12.635, 12.475], [10.069, 11.508, 10.586], [12.869, 8.838, 5.881], [9.466, 1.685, 12.507], [11.336, 11.901, 7.462], [10.819, 10.775, 1.668], [8.04, 2.922, 3.503], [6.518, 0.964, 1.01], [10.714, 5.56, 6.135], [0.759, 11.501, 6.946], [7.668, 9.113, 6.083], [3.974, 3.149, 12.662], [0.303, 13.296, 14.002], [12.395, 3.169, 10.678], [14.147, 6.177, 0.168], [1.869, 6.862, 10.273], [9.601, 1.719, 8.426], [5.721, 3.791, 6.033], [7.9, 4.373, 0.188], [13.114, 1.374, 7.906], [14.251, 2.259, 4.588], [7.315, 11.233, 2.815], [1.038, 9.57, 0.284], [3.699, 3.924, 8.991], [6.634, 3.127, 10.203], [1.08, 1.55, 11.564], [4.853, 9.716, 13.66], [6.829, 11.125, 9.044], [5.566, 9.665, 2.71], [13.234, 11.865, 3.543], [6.323, 0.071, 8.168]]}}, "structure_relaxed_by_dft": {"cubic_cell_side_angstrom": 14.259, "positions_angstrom": {"As": [[6.763, 8.733, 9.559], [13.072, 10.745, 8.022], [13.878, 14.143, 12.128], [8.279, 10.552, 1.076], [0.86, 7.362, 3.007], [5.587, 0.649, 4.509], [7.676, 5.539, 5.922], [7.621, 0.742, 6.014], [10.481, 3.54, 9.874], [2.076, 13.962, 4.349], [8.952, 12.66, 14.224], [5.724, 3.075, 3.858], [8.962, 7.931, 8.693], [11.098, 11.635, 4.045], [13.089, 0.439, 5.493], [13.082, 6.226, 11.489], [8.784, 4.387, 12.352], [2.572, 1.251, 13.299], [3.444, 5.74, 4.296], [11.668, 2.535, 13.608], [1.734, 3.018, 5.891], [11.178, 5.205, 13.059], [3.103, 7.413, 11.992], [9.917, 13.784, 3.448], [8.628, 2.492, 1.124], [7.825, 9.048, 11.777], [1.206, 1.556, 7.881], [1.22, 3.719, 9.121], [12.303, 4.358, 8.301], [6.266, 11.064, 6.799], [1.524, 9.156, 9.133], [6.255, 0.557, 13.029], [11.416, 13.123, 9.999], [4.233, 9.435, 11.16], [4.519, 2.151, 10.408], [12.358, 5.48, 4.604], [6.585, 7.549, 3.202], [2.013, 7.473, 0.838], [9.913, 6.157, 2.305], [13.777, 0.595, 1.269], [7.816, 1.017, 9.849], [6.032, 7.415, 5.629], [13.247, 8.742, 14.256], [6.359, 7.706, 13.282], [4.539, 13.557, 2.274], [0.251, 10.423, 4.924]], "Se": [[2.188, 10.661, 10.882], [11.143, 7.482, 3.961], [1.543, 5.022, 2.957], [14.069, 2.663, 0.025], [4.149, 13.646, 13.517], [3.573, 8.511, 8.053], [8.47, 12.888, 5.22], [10.983, 1.277, 4.724], [11.553, 0.23, 0.524], [2.61, 7.947, 4.609], [3.224, 11.978, 3.534], [1.023, 5.041, 7.076], [12.927, 8.587, 11.837], [10.627, 11.256, 13.049], [7.876, 5.765, 8.33], [5.209, 6.198, 11.743], [3.779, 0.343, 6.015], [2.822, 1.028, 2.473], [4.958, 6.022, 2.345], [12.178, 6.614, 9.274], [4.005, 10.383, 6.634], [11.46, 4.324, 2.637], [10.565, 7.132, 0.132], [13.561, 12.21, 10.702], [9.447, 7.431, 11.034], [7.201, 12.589, 12.634], [10.034, 11.305, 10.806], [12.731, 9.295, 6.087], [9.032, 1.974, 12.577], [11.205, 12.244, 7.74], [10.394, 10.198, 2.174], [8.106, 2.968, 3.544], [6.702, 1.022, 1.102], [10.851, 4.816, 6.434], [0.634, 11.861, 6.859], [7.639, 9.129, 6.083], [4.009, 3.075, 12.592], [0.599, 13.148, 14.085], [12.359, 2.726, 11.191], [14.056, 6.478, 0.353], [1.775, 6.893, 10.051], [9.679, 1.711, 8.493], [5.964, 3.821, 6.171], [7.863, 4.64, 0.377], [13.075, 1.282, 7.77], [14.182, 2.381, 4.452], [6.754, 11.181, 2.846], [1.279, 9.674, 0.246], [3.643, 3.775, 8.869], [6.648, 3.152, 9.93], [1.716, 0.625, 11.126], [4.803, 9.551, 13.549], [6.869, 11.103, 9.105], [5.212, 9.418, 2.541], [13.347, 11.75, 3.198], [6.55, 14.202, 8.002]]}}, "run_times": ["melt and quench on a learned NEP in LAMMPS, and an anneal on PET-MAD-S 1.6, 6 runs (98 to 102 atoms): 1,092 to 1,535 s each on 4 vCPUs (AMD EPYC).", "r²SCAN+rVV10 relaxation in VASP, 6 runs (98 to 102 atoms): 554 to 2,174 s each on 16 vCPUs (AMD EPYC, Intel Xeon).", "r²SCAN response to a field in VASP, 4 runs (98 to 102 atoms): 1,520 to 2,463 s each on 16 vCPUs (AMD EPYC).", "r²SCAN+rVV10 force constants in VASP, 4 runs (98 to 102 atoms): 531 to 682 s each on 16 vCPUs (AMD EPYC).", "r²SCAN+rVV10 elastic constants in VASP, 6 runs (98 to 102 atoms): 700 to 1,324 s each on 16 vCPUs (AMD EPYC, Intel Xeon).", "HSE06 levels in VASP, 4 runs (98 to 102 atoms): 207 to 293 s each on 16 vCPUs (AMD EPYC, Intel Xeon).", "r²SCAN optical spectrum in VASP, 4 runs (98 to 102 atoms): 321 to 637 s each on 16 vCPUs (AMD EPYC)."]}